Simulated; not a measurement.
{"formula": "K2Pt(CN)4", "space_group": "Pccn", "property": "band gap", "method": {"name": "HSE06, without phonons or spin–orbit coupling, but for the values that name the coupling", "program": "dft", "known_error": "In our tests on nine compounds of Pd, Pt or Ir without moments, none an oxide, fluoride or chloride, HSE06 missed the measured gap by 0.3 eV on average, either way."}, "notes": ["The change that spin–orbit coupling makes to the gap is from HSE06 made self-consistent with it.", "HSE06's band edges weren't searched for again with the coupling, so its gap with that may really be narrower.", "Coordinates of k are in the reciprocal axes of the conventional cell."], "caution": "The crystal's structure or ground state is in some doubt; see the notes after the results.", "values": {"band_gap_eV": 3.19, "gap_type": "direct", "valence_top_at": "Γ", "conduction_bottom_at": "Γ", "least_direct_gap_eV": 3.19, "band_gap_with_spin_orbit_eV": 3.01, "least_direct_gap_with_spin_orbit_eV": 3.01}, "structure": {"cell": {"a": 9.079, "b": 13.689, "c": 7.017}, "sites": [["K", "8e", 0.1446, 0.6025, 0.2033], ["Pt", "4c", 0.25, 0.25, 0.4122], ["C", "8e", 0.0403, 0.2098, 0.9174], ["C", "8e", 0.1958, 0.1102, 0.4065], ["N", "8e", 0.0827, 0.6862, 0.5754], ["N", "8e", 0.165, 0.0278, 0.3973]], "relaxed_in": "r²SCAN", "starting_structure": "a measured one from the Crystallography Open Database"}, "ground_state": {"method": "r²SCAN", "program": "dft", "energy_above_hull_meV_per_atom": 8, "band_gap_eV": 2.39, "band_gap_with_spin_orbit_eV": 2.23, "magnetic_order": "none"}, "notes_on_the_results": {"notes": ["The valence bands are as high at the zone-boundary point k = (0.5, 0, 0), to within 0.01 eV.", "The remaining notes are on the crystal's structure and ground state.", "The ground state's band edges weren't searched for again with spin–orbit coupling, so its gap with that may be too wide."]}, "run_times": {"this_property": ["HSE06 single point with band energies (44 atoms, 12 k-points, bands at 2 k-points): 44 s on 32 vCPUs (AMD EPYC).", "HSE06 single point with band energies (44 atoms, 4 k-points, bands at 1 k-point): 20 s on 16 vCPUs (AMD EPYC).", "HSE06+SOC single point with band energies (44 atoms, 4 k-points, bands at 1 k-point): 85 s on 32 vCPUs (AMD EPYC).", "Together these used 74 vCPU-minutes."]}}